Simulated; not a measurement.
{"formula": "Zr2Pt2Zn15", "space_group": "R-3m", "property": "electric field gradients and quadrupole couplings", "method": {"name": "r²SCAN", "program": "dft", "known_error": "These runs use's own PAW data, which differ from the ground state's."}, "notes": ["The gradients are for atoms at rest. Vzz is the tensor's principal value of largest size. A coupling is the size of eQVzz/h, for the isotope's tabulated quadrupole moment Q (Stone, IAEA, INDC(NDS)-0833, 2021). A site's number counts its element's sites in the structure's order.", "Spin–orbit coupling is left out, which can move the gradients at and beside Pt. In our tests it moved some heavy elements' by next to nothing, and Bi's in Bi₂Se₃ by over half.", "We haven't compared a gradient at Pt with measurement, so the known error doesn't cover it."], "caution": "Some of these results are doubtful; see the notes after them.", "structure": {"cell": {"a": 8.728, "c": 12.8}, "sites": [["Zr", "6c", 0, 0, 0.3386], ["Pt", "6c", 0, 0, 0.1149], ["Zn", "9d", 0.5, 0, 0.5], ["Zn", "18f", 0.2912, 0, 0], ["Zn", "18h", 0.161, 0.839, 0.4828]], "relaxed_in": "r²SCAN", "starting_structure": "a calculated one from the Alexandria database"}, "values": {"sites": {"Zr": {"Vzz_1e21_V_per_m2": -3.58, "asymmetry": 0.0, "isotope": "91Zr", "quadrupole_coupling_size_MHz": 15.3, "highest_NQR_line_MHz": 4.58}, "Pt": {"Vzz_1e21_V_per_m2": -3.91, "asymmetry": 0.0, "Vzz_axis": "along c (towards a neighbouring Zr)"}, "Zn1": {"Vzz_1e21_V_per_m2": -4.77, "asymmetry": 0.31, "isotope": "67Zn", "quadrupole_coupling_size_MHz": 14.1, "highest_NQR_line_MHz": 4.15}, "Zn2": {"Vzz_1e21_V_per_m2": -2.47, "asymmetry": 0.08, "isotope": "67Zn", "quadrupole_coupling_size_MHz": 7.29, "highest_NQR_line_MHz": 2.19}, "Zn3": {"Vzz_1e21_V_per_m2": 2.76, "asymmetry": 0.54, "isotope": "67Zn", "quadrupole_coupling_size_MHz": 8.15, "highest_NQR_line_MHz": 2.33}}}, "ground_state": {"method": "r²SCAN", "program": "dft", "energy_above_hull_meV_per_atom": 38, "magnetic_order": "none"}, "notes_on_the_results": {"notes": ["At Pt, a coarser mesh of k-points changes the gradient by 7%.", "By Löwdin's projections in the DFT code, Pt's d orbitals hold 9.29 electrons, and dxy + dx²−y² − (dxz + dyz)/2 − dz² is +0.03, with z along the axis of Vzz. These counts move charge from anions to cations, so they compare only between sites with like neighbours, and to about 0.03 electron. A positive imbalance makes Vzz more positive, but uneven p orbitals, which aren't counted, often outweigh it.", "The gradient at Pt is what is left of large parts that cancel.", "At Zr, Zn1, Zn2 and Zn3, a coarser mesh of k-points may change the gradient by up to a quarter, or by 0.04 × 10²¹ V/m² where it is small."]}, "run_times": {"this_property": ["r²SCAN single point with electric field gradients (19 atoms, 864 k-points): 90 s on 4 vCPUs (Intel Xeon).", "r²SCAN single point with electric field gradients on a coarser k-mesh as a check (19 atoms, 400 k-points): 60 s on 4 vCPUs (Intel Xeon).", "r²SCAN single point (19 atoms, 400 k-points): 38 s on 16 vCPUs (Intel Xeon).", "Together these used 20 vCPU-minutes."]}}